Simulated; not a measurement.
{"formula": "Bi2Se2Cl7", "space_group": "P4/n", "property": "orbital make-up of the electronic states", "method": {"name": "r²SCAN+rVV10, with Löwdin's projections of the states", "program": "our DFT code", "known_error": "In our tests on 61 crystals, our DFT code and VASP agreed within 0.05 eV on a centre and 1 point on a share nine times in ten, but another choice of orbitals often changes a share by 10 to 60% of itself, and typically moves a centre by 0.1 eV, or by 0.3 for an early metal's d and 0.7 for a metal's p."}, "notes": ["Our DFT code projects the states on free atoms' orbitals, made orthogonal by Löwdin's method, and our own script averages over energy, so counts and shares are approximate.", "A shell's centre is the mean energy of the middle 80% of its filled states, over all its element's atoms, and its marks are the means around their 10% and 90% points. Its count includes its share of the bonds, so a formally empty shell has one too.", "Energies are from the valence-band top, and states are counted down to −17 eV. A shell may have gaps between its marks, so its centre is a mean and needn't be a level. Weight in a distant band can pull a mark far out, and the centre too.", "The shares of the highest filled and the lowest empty state are means over any states that are degenerate with them. Those within 0.3 eV can differ, since a flatter band nearby can outweigh that state.", "The rest of the states lies in shells that aren't named, such as most elements' outer s, or in no orbital, as between the atoms.", "These states are calculated without spin–orbit coupling, which would split Bi 6p and Se 4p."], "caution": "The crystal's structure or ground state is in some doubt; see the notes after the results.", "structure": {"origin_choice": 2, "cell": {"a": 10.79, "c": 9.847}, "sites": [["Bi", "8g", 0.0195, 0.6435, 0.1546], ["Se", "8g", 0.1191, 0.3263, 0.4124], ["Cl", "2a", 0.25, 0.75, 0], ["Cl", "2c", 0.25, 0.25, 0.8068], ["Cl", "8g", 0.0234, 0.8837, 0.2806], ["Cl", "8g", 0.0521, 0.1433, 0.0648], ["Cl", "8g", 0.1114, 0.8469, 0.6302]], "relaxed_in": "r²SCAN+rVV10", "starting_structure": "a calculated one from the Materials Project"}, "values": {"filled_shells": {"Bi 6s": {"electrons_per_atom": 2.0, "centre_eV": -8.7, "lower_mark_eV": -12.4, "upper_mark_eV": -2.2}, "Bi 6p": {"electrons_per_atom": 1.8, "centre_eV": null, "lower_mark_eV": null, "upper_mark_eV": -1.6}, "Se 4p": {"electrons_per_atom": 3.7, "centre_eV": null, "lower_mark_eV": null, "upper_mark_eV": -0.2}, "Cl 3p": {"electrons_per_atom": 5.5, "centre_eV": -1.35, "lower_mark_eV": -3.3, "upper_mark_eV": -0.2}}, "shares_within_0.3_eV_of_the_valence_band_top_percent": {"Cl 3p": 81, "Se 4p": 14, "Bi 6s": 3, "Bi 6p": 1, "the rest": 1}, "shares_within_0.3_eV_of_the_conduction_band_bottom_percent": {"Se 4p": 94, "Cl 3p": 5, "the rest": 1}, "shares_of_the_highest_filled_state_percent": {"Cl 3p": 90, "Bi 6s": 7, "Bi 6p": 1, "Se 4p": 1, "the rest": 1}, "shares_of_the_lowest_empty_state_percent": {"Se 4p": 93, "Cl 3p": 5, "Bi 6p": 1, "the rest": 1}}, "ground_state": {"method": "r²SCAN+rVV10", "program": "our DFT code", "energy_above_hull_meV_per_atom": 0, "magnetic_order": "none"}, "notes_on_the_results": {"notes": ["Part of Bi 6p lies far down, among the s bands, which pull its lower mark down to −13.9 eV, and can pull its centre too, which comes out at −4.27 eV, so neither is given as a value.", "Part of Se 4p lies far down, among the s bands, which pull its lower mark down to −7.7 eV, and can pull its centre too, which comes out at −2.70 eV, so neither is given as a value.", "The remaining notes are on the crystal's structure and ground state.", "Spin–orbit coupling narrows the gap in r²SCAN+rVV10 little, if at all. In our tests on such compounds of Pb, Bi or Po, that gap was typically 20 to 30% narrower than HSE06's, which may itself be too wide."]}, "run_times": {"this_property": ["Our DFT code, r²SCAN+rVV10 single point with density of states (44 atoms, 3×3×3 k-mesh, 6×6×6 k-mesh for the density of states): 2.5 min on 16 vCPUs (AMD EPYC)."]}}